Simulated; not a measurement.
{"formula": "LaSc3(BO3)4", "space_group": "R32", "property": "Seebeck coefficient against doping and temperature", "of": {"carriers": "holes"}, "method": {"name": "Boltzmann equation at a constant relaxation time, on r²SCAN's bands with spin–orbit coupling", "program": "The DFT code and BoltzTraP2 26.3.1"}, "notes": ["BoltzTraP2 interpolated the bands from 32 k-points that symmetry leaves distinct, and misses further points near the edges by about 1 meV.", "Each mass is that of one parabolic band with as many holes and the same conductivity or Seebeck coefficient.", "The values without an axis are for grains of all orientations side by side.", "While one sign of carrier conducts, the coefficient depends on how the relaxation time changes with energy, and not on its length. The second set of values has scattering in proportion to the density of states, which in doped crystals missed measurements by more, nearly always falling short, and sometimes had the wrong sign.", "The highest power factor is sought among the dopings of 10¹⁷ to 10²¹ per cm³ that give the coefficient the carriers' own sign, and leave the Fermi level within 0.5 eV of the gap.", "Doping only moves the Fermi level in the static crystal's bands, which is crude at 10²¹ per cm³. Phonon drag and polarons are left out, and whether the crystal can be so doped or so heated isn't calculated.", "The remaining notes are on the crystal's structure and ground state.", "The gap in r²SCAN is typically 20 to 30% too narrow, by our tests."], "caution": "Some of these results are doubtful; see the notes after them.", "values": {"net_doping_per_cm3": [1e+18, 1e+19, 1e+20, 1e+21], "seebeck_coefficient_microvolt_per_K": {"300 K": [566, 370, 184, 59], "600 K": [667, 469, 275, 106], "900 K": [722, 524, 327, 143]}, "seebeck_coefficient_with_scattering_by_density_of_states_microvolt_per_K": {"300 K": [502, 306, 123, -4], "600 K": [595, 397, 203, 33], "900 K": [653, 455, 258, 74]}, "seebeck_coefficient_by_axis_microvolt_per_K": {"a": {"300 K": [566, 369, 184, 62], "600 K": [669, 471, 277, 111], "900 K": [725, 527, 331, 147]}, "c": {"300 K": [567, 370, 184, 52], "600 K": [661, 463, 268, 94], "900 K": [712, 514, 317, 129]}}, "conductivity_over_relaxation_time_1e18_per_ohm_m_s": {"300 K": [0.014, 0.14, 1.3, 8.1], "600 K": [0.0095, 0.094, 0.9, 6.4], "900 K": [0.0065, 0.065, 0.63, 4.9]}, "conductivity_over_relaxation_time_by_axis_1e18_per_ohm_m_s": {"a": {"300 K": [0.015, 0.15, 1.4, 9.0], "600 K": [0.011, 0.1, 1.0, 7.2], "900 K": [0.0074, 0.073, 0.71, 5.6]}, "c": {"300 K": [0.011, 0.11, 1.0, 6.3], "600 K": [0.0074, 0.073, 0.7, 4.8], "900 K": [0.0049, 0.049, 0.47, 3.5]}}, "fermi_level_below_the_valence_band_top_eV": {"300 K": [-0.11, -0.05, 0.02, 0.15], "600 K": [-0.28, -0.16, -0.04, 0.12], "900 K": [-0.49, -0.31, -0.13, 0.08]}, "conductivity_mass_in_electron_masses": {"300 K": [2.1, 2.1, 2.2, 3.5], "600 K": [3.0, 3.0, 3.1, 4.4], "900 K": [4.3, 4.3, 4.4, 5.7]}, "seebeck_mass_in_electron_masses": {"300 K": [1.8, 1.8, 1.8, 2.0], "600 K": [1.9, 1.9, 1.9, 1.9], "900 K": [2.0, 2.0, 2.0, 1.9]}, "highest_power_factor_over_relaxation_time_1e10_W_per_m_K2_s": {"300 K": 4.5, "600 K": 8.9, "900 K": 11}, "doping_at_that_power_factor_per_cm3": {"300 K": 2e+20, "600 K": 4e+20, "900 K": 6e+20}, "seebeck_coefficient_at_that_power_factor_microvolt_per_K": {"300 K": 147, "600 K": 171, "900 K": 183}, "gap_of_these_bands_eV": 4.84}, "structure": {"cell": {"a": 9.836, "c": 7.971}, "sites": [["La", "3a", 0, 0, 0], ["Sc", "9d", 0.4513, 0, 0], ["B", "3b", 0, 0, 0.5], ["B", "9e", 0.5508, 0, 0.5], ["O", "9e", 0.1403, 0, 0.5], ["O", "9e", 0.4106, 0, 0.5], ["O", "18f", 0.0208, 0.8075, 0.1824]], "relaxed_in": "r²SCAN", "starting_structure": "a calculated one from the Materials Project"}, "ground_state": {"method": "r²SCAN", "program": "dft", "energy_above_hull_meV_per_atom": 0, "magnetic_order": "none"}, "notes_on_the_results": {"notes": ["The bands have a gap of 4.84 eV, against a gap of 4.89 eV without spin–orbit coupling. r²SCAN puts empty f bands too low and filled ones too high, so these results would be unreliable if the narrow f bands of La lay near a band edge, which this calculation doesn't tell.", "Within 0.3 eV of their top, the valence bands have maxima at Γ (one valley)."], "on_the_method": {"known_error": "In our only tests with gaps over 1 eV in r²SCAN, on three oxides and TiCoSb, whose gaps reach 2.2 eV, it fell short of all 14 measured coefficients, typically by a third."}}, "run_times": {"this_property": ["r²SCAN+SOC single point with band energies, 2 runs (20 atoms, 54 k-points): 26 s (bands at 31 k-points) and 28 s (bands at 29 k-points) on 16 vCPUs (AMD EPYC).", "BoltzTraP2, band interpolation and Boltzmann transport (20 atoms, 46 bands, 32 irreducible k-points): 16 s on 4 vCPUs (Intel Xeon).", "BoltzTraP2, band interpolation and search for valleys (20 atoms, 46 bands, 32 irreducible k-points): 2 s on 4 vCPUs (Intel Xeon).", "Together these used 16 vCPU-minutes."]}}